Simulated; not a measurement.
{"formula": "SrMg2CoH8", "space_group": "P-3m1", "property": "relaxed structure and formation energy", "method": {"name": "r²SCAN", "program": "dft", "known_error": "On magnetic metals in our tests, it missed measured formation enthalpies by 0.08 eV per atom and volumes by 2% on average. Its competing phases and elements may have used any of our builds. Put on one zero, their energies agreed within 0.13 meV per atom in nine of ten, but about one magnetic run in fifty ended in another state."}, "notes": ["A learned potential took the relaxation's first steps, and DFT finished it. No distortion of lower symmetry was looked for, except any that an order of spins or orbitals brings, so the crystal may be unstable against one.", "The hull is built from a list of measured and predicted phases of these elements, in the same method. Most of those were relaxed by a learned potential and then loosely by DFT, which in a few left the potential's cell as it was.", "In our tests the cohesive energies of 22 transition metals missed by 0.4 eV per atom on average, and a compound carries its elements' errors in proportion.", "The states at the Fermi level are averaged over about 0.1 eV.", "The formation energy leaves out zero-point energy, which matters with so much hydrogen.", "A label such as H1 counts that element's sites, in the structure's order.", "Our list of phases has no other structure of this formula, so none was compared."], "caution": "Some of these results are doubtful; see the notes after them.", "values": {"formation_energy_eV_per_atom": -0.387, "energy_above_hull_meV_per_atom": 4, "cohesive_energy_eV_per_atom": 2.77, "band_gap_eV": 0.0, "states_at_fermi_level_per_eV_per_atom": 0.12, "unenhanced_sommerfeld_coefficient_mJ_per_K2_per_mol_of_atoms": 0.28, "density_g_per_cm3": 2.98, "volume_Å3_per_atom": 9.43, "magnetic_order": "antiferromagnetic", "kind_of_order_is_decided_in_this_method": true, "net_moment_μB_per_formula_unit": 0.0, "dimensions_of_bonding": 3, "is_polar": false, "nearest_neighbours_Å": {"Co–H": 1.56, "Mg–H": 1.88, "Sr–H": 2.63}, "neighbours": {"Sr": "12 H (6 at 2.63 and 6 at 2.70 Å) [distorted SrH₁₂ icosahedron]", "Mg": "10 H (1 at 1.88, 3 at 2.20 and 6 at 2.22 Å)", "Co": "6 H at 1.56 Å [CoH₆ octahedron]", "H1": "1 Mg at 1.88 Å and 3 Sr at 2.63 Å", "H2": "1 Co at 1.56 Å, 3 Mg (1 at 2.20 and 2 at 2.22 Å) and 1 Sr at 2.70 Å"}, "shortest_distances_of_other_pairs_Å": {"Mg–Co": 2.69, "Mg–Mg": 3.05, "Sr–Co": 3.33, "Sr–Mg": 3.57}, "lowest_mixture_of_other_formulas": [{"formula": "Sr3Co2H12", "space_group": "P-3m1", "share_of_atoms": 0.354, "formation_energy_eV_per_atom": -0.509, "structure_is_from": "our own calculations"}, {"formula": "Mg2CoH5", "space_group": "P4/nmm", "share_of_atoms": 0.333, "formation_energy_eV_per_atom": -0.299, "structure_is_from": "the Materials Project"}, {"formula": "MgH2", "space_group": "P4_2/mnm", "share_of_atoms": 0.188, "formation_energy_eV_per_atom": -0.265, "structure_is_from": "the Materials Project"}, {"formula": "SrMgH4", "space_group": "Cmc2_1", "share_of_atoms": 0.125, "formation_energy_eV_per_atom": -0.487, "structure_is_from": "the Materials Project"}], "energy_above_that_mixture_meV_per_atom": 4}, "structure": {"cell": {"a": 4.432, "c": 6.651}, "sites": [["Sr", "1a", 0, 0, 0], ["Mg", "2d", "1/3", "2/3", 0.3748], ["Co", "1b", 0, 0, 0.5], ["H", "2d", "1/3", "2/3", 0.0919], ["H", "6i", 0.1631, 0.8369, 0.6409]], "relaxed_in": "r²SCAN", "before_relaxation": {"source": "a calculated one, made by putting other elements into a structure from the Materials Project or the Crystallography Open Database and relaxing it with the learned potential PET-OMat", "space_group": "P-3m1", "cell": {"a": 4.457, "c": 6.722}, "sites": [["Sr", "1a", 0, 0, 0], ["Mg", "2d", "1/3", "2/3", 0.3748], ["Co", "1b", 0, 0, 0.5], ["H", "2d", "1/3", "2/3", 0.0937], ["H", "6i", 0.1622, 0.8378, 0.6414]]}}, "notes_on_the_results": {"notes": ["Through its 12 H, Sr shares faces with 6 Mg and 2 Co, edges with 6 Sr, and corners with 6 Mg. Through its 10 H, Mg shares faces with 3 Sr, 3 Mg and 3 Co, and corners with 3 Sr and 6 Mg. Through its 6 H, Co shares faces with 2 Sr and 6 Mg.", "The formation energy is relative to fcc Sr (ferromagnetic in r²SCAN, unlike the real metal; the moments lower that metal by about 8 meV per Sr atom), hcp Mg, ferromagnetic fcc Co (lower in r²SCAN than its usual form) and H₂ molecules.", "The relaxed crystal is itself among the listed phases, one from Alexandria.", "DFT often gives a metal weak moments that the real one lacks, so this one's may not be real.", "Its Fermi level lies about 1.2 eV above a gap of about 1.9 eV, with 2 electrons between them for every 24 atoms.", "The electrons can settle in several states here, whose bands differ. The runs for the bands were checked against the state that gives the energy, by their energy and their gap on its k-mesh.", "A further start on the same structure and k-points, with the DFT code's light search for a lower state, ended at the same energy, as far as two builds can be compared. That search tries few states, and is no full test of this one's stability, so there may be a lower one, with other bands."]}, "run_times": {"relaxation_and_ground_state": ["r²SCAN single point, 4 runs (12 atoms): from 10 s (108 k-points, spin-polarised) to 22 s (450 k-points, spin-polarised, light settings) on 4 vCPUs (Intel Xeon), summing to 67 s.", "r²SCAN single point, 8 runs (spin-polarised): from 4 s (12 atoms, 576 k-points, light settings) to 26 s (24 atoms, 288 k-points, light settings) on 16 vCPUs (Intel Xeon), summing to 1.8 min.", "r²SCAN relaxation, 2 runs (12 atoms, 450 k-points): 8 s (5 steps) and 16 s (spin-polarised, 8 steps) on 16 vCPUs (Intel Xeon).", "r²SCAN single point with band energies (24 atoms, 484 k-points, bands at 111 k-points, spin-polarised): 26 s on 16 vCPUs (Intel Xeon).", "r²SCAN single point with band energies (24 atoms, 484 k-points, bands at 111 k-points, spin-polarised): 18 s on 16 vCPUs (Intel Xeon).", "r²SCAN single point with a light search for a lower state (24 atoms, 484 k-points, spin-polarised): 28 s on 16 vCPUs (Intel Xeon).", "Together these used 58 vCPU-minutes."]}}